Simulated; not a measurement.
{"formula": "Y4Ni3Sn", "space_group": "Pmm2", "property": "relaxed structure and formation energy", "method": {"name": "r²SCAN", "program": "dft", "known_error": "On alloys and other crystals with few anions or none in our tests, it missed measured formation enthalpies by 0.05 eV per atom and volumes by 1.5% on average. Its competing phases and elements may have used any of our builds. Put on one zero, their energies agreed within 0.13 meV per atom in nine of ten, but about one magnetic run in fifty ended in another state."}, "notes": ["The values with spin–orbit coupling rest on a further run, with no atom moved. All the others leave it out.", "The hull is built from a list of measured and predicted phases of these elements, in the same method. Most of those were relaxed by a learned potential and then loosely by DFT, which in a few left the potential's cell as it was.", "In our tests the cohesive energies of 22 transition metals missed by 0.4 eV per atom on average, and a compound carries its elements' errors in proportion.", "The states at the Fermi level are averaged over about 0.1 eV.", "A label such as Y1 counts that element's sites, in the structure's order.", "The formation energy is relative to hcp Y (ferromagnetic in r²SCAN, unlike the real metal; the moments lower that metal by about 40 meV per Y atom), ferromagnetic fcc Ni and grey Sn.", "Our list of phases has no other structure of this formula, so none was compared.", "r²SCAN puts grey tin, the reference for Sn, about 0.1 eV per atom too far below white tin, the metal (against the real difference in Mehl et al., arXiv:2010.07168). So a metal's formation energy can be about 0.1 eV too high for each Sn atom, as our fit to measured intermetallics also finds, with a wide scatter. That changes its energy above the hull only where elemental Sn is a competing phase."], "structure": {"cell": {"a": 4.014, "b": 4.243, "c": 10.372}, "sites": [["Y", "1a", 0, 0, 0], ["Y", "1b", 0, 0.5, 0.311], ["Y", "1c", 0.5, 0, 0.5136], ["Y", "1d", 0.5, 0.5, 0.7766], ["Ni", "1a", 0, 0, 0.711], ["Ni", "1b", 0, 0.5, 0.5891], ["Ni", "1c", 0.5, 0, 0.2392], ["Sn", "1d", 0.5, 0.5, 0.0826]], "relaxed_in": "r²SCAN", "before_relaxation": {"source": "a guess, made by putting other elements into a known structure and scaling its cell", "space_group": "Pmm2", "cell": {"a": 4.021, "b": 4.156, "c": 10.57}, "sites": [["Y", "1a", 0, 0, 0], ["Y", "1b", 0, 0.5, 0.2883], ["Y", "1c", 0.5, 0, 0.5017], ["Y", "1d", 0.5, 0.5, 0.7778], ["Ni", "1a", 0, 0, 0.7099], ["Ni", "1b", 0, 0.5, 0.5758], ["Ni", "1c", 0.5, 0, 0.2175], ["Sn", "1d", 0.5, 0.5, 0.0714]]}}, "values": {"formation_energy_eV_per_atom": -0.442, "energy_above_hull_meV_per_atom": 96, "cohesive_energy_eV_per_atom": 4.65, "band_gap_eV": 0.0, "states_at_fermi_level_per_eV_per_atom": 0.79, "unenhanced_sommerfeld_coefficient_mJ_per_K2_per_mol_of_atoms": 1.87, "density_g_per_cm3": 6.11, "volume_Å3_per_atom": 22.08, "magnetic_order": "none", "formation_energy_with_spin_orbit_eV_per_atom": -0.443, "band_gap_with_spin_orbit_eV": 0.0, "states_at_fermi_level_with_spin_orbit_per_eV_per_atom": 0.79, "dimensions_of_bonding": 3, "is_polar": true, "nearest_neighbours_Å": {"Ni–Ni": 2.47, "Ni–Sn": 2.67, "Y–Ni": 2.79}, "neighbours": {"Y1": "3 Ni (1 at 3.00 and 2 at 3.19 Å), 4 Sn at 3.04 Å and 4 Y at 3.73 Å", "Y2": "5 Ni (1 at 2.88 and 4 at 3.01 Å), 2 Sn at 3.10 Å and 4 Y at 3.60 Å", "Y3": "7 Ni (1 at 2.85, 2 at 2.87 and 4 at 3.02 Å) and 6 Y (2 at 3.46 and 4 at 3.60 Å)", "Y4": "6 Ni (2 at 2.79 and 4 at 3.00 Å), 1 Sn at 3.17 Å and 6 Y (2 at 3.46 and 4 at 3.73 Å)", "Ni1 and Ni2": "2 Ni at 2.47 Å (118° apart) and 7 Y at 2.79 to 3.02 Å", "Ni3": "2 Sn at 2.67 Å and 7 Y (1 at 2.85, 4 at 3.01 and 2 at 3.19 Å)", "Sn": "2 Ni at 2.67 Å (105° apart) and 7 Y (4 at 3.04, 2 at 3.10 and 1 at 3.17 Å)"}, "lowest_mixture_of_other_formulas": [{"formula": "YNi", "space_group": "Pnma", "share_of_atoms": 0.436, "formation_energy_eV_per_atom": -0.374, "structure_is_from": "the Materials Project"}, {"formula": "Y5Sn3", "space_group": "P6_3/mcm", "share_of_atoms": 0.333, "formation_energy_eV_per_atom": -0.866, "structure_is_from": "the Materials Project"}, {"formula": "Y15Ni32", "space_group": "F-43m", "share_of_atoms": 0.23, "formation_energy_eV_per_atom": -0.371, "structure_is_from": "the Materials Project"}], "energy_above_that_mixture_meV_per_atom": 96}, "notes_on_the_results": {"notes": ["DFT reaches this structure both by itself and after a learned potential has taken the relaxation's first steps. No distortion of lower symmetry was looked for, except any that an order of spins or orbitals brings, so the crystal may be unstable against one.", "No lower state came from starting with parallel or opposed spins. The relaxation ended with a net 0.17 μB in its cell of 8 atoms, which counts as only a trace, so the final run had no spin."]}, "run_times": {"relaxation_and_ground_state": ["The learned potential PET-OMat, first guess at the structure, which DFT may not use (8 atoms): 12 s on 4 vCPUs (Intel Xeon).", "r²SCAN single point, 20 runs (8 atoms): from 14 s (216 k-points, light settings) to 68 s (196 k-points, spin-polarised, light settings) on 4 vCPUs, summing to 15 min.", "r²SCAN single point, 2 runs (16 atoms, 108 k-points, spin-polarised, light settings): 36 to 46 s each on 16 vCPUs (AMD EPYC).", "r²SCAN relaxation, 3 runs (8 atoms): from 20 s (480 k-points, 5 steps) to 56 s (240 k-points, spin-polarised, 6 steps) on 16 vCPUs (AMD EPYC), summing to 2.2 min.", "r²SCAN relaxation (8 atoms, 80 k-points, 5 steps): 21 s on 4 vCPUs (Intel Xeon).", "r²SCAN single point with band energies (8 atoms, 252 k-points, bands at 240 k-points): 14 s on 16 vCPUs (AMD EPYC).", "r²SCAN single point with density of states (8 atoms, 147 k-points, 1,176-point k-mesh for the density of states): 11 s on 16 vCPUs (AMD EPYC).", "r²SCAN+SOC single point with density of states (8 atoms, 147 k-points, 1,176-point k-mesh for the density of states): 52 s on 16 vCPUs (AMD EPYC).", "Together these used 2.3 vCPU-hours."]}}